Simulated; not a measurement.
{"formula": "Na2YMoO4(PO4)", "space_group": "Ibca", "property": "surface energy and band edges", "of": {"face": "(1 0 1)", "termination": "half a plane of O, with O at 0.99 Å, half a plane of O at 1.09 Å and Na at 1.49 Å beneath it as cut"}, "method": {"name": "r²SCAN on a slab", "program": "dft"}, "notes": ["The cut isn't flat, but goes round some atoms.", "The cut breaks 8.6 Na–O (2.35 to 3.02 Å) and 5.2 Y–O (2.28 Å) bonds per nm², for the two new faces together.", "The slab is bare and stoichiometric. A learned potential (PET-OMat) chose its cut and starting positions, from which r²SCAN relaxed it, with its middle held.", "The remaining notes are on the crystal's structure and ground state.", "In a wide-gap oxide of Ti, V, Nb, Ta, Mo or W, the gap in r²SCAN is typically 0 to 15% below the measured edge of absorption, by our tests."], "caution": "Some of these results are doubtful; see the notes after them.", "values": {"surface_energy_J_per_m2": null, "ionisation_energy_eV": null, "electron_affinity_eV": null}, "structure": {"cell": {"a": 6.89, "b": 12.099, "c": 17.914}, "sites": [["Na", "16f", 0.0089, 0.0515, 0.154], ["Y", "8d", 0.25, 0.3212, 0], ["Mo", "8e", 0, 0.25, 0.3212], ["P", "8d", 0.25, 0.0684, 0], ["O", "16f", 0.0377, 0.1302, 0.7679], ["O", "16f", 0.075, 0.1474, 0.0075], ["O", "16f", 0.2088, 0.2276, 0.378], ["O", "16f", 0.2384, 0.0072, 0.5686]], "relaxed_in": "r²SCAN", "starting_structure": "a calculated one from the Materials Project", "slab": {"atoms": 156, "thickness_A": 19.3, "surface_cell": {"a": 11.34, "b": 11.34, "gamma": 115.5}}}, "ground_state": {"method": "r²SCAN", "program": "dft", "energy_above_hull_meV_per_atom": 22, "magnetic_order": "none"}, "notes_on_the_results": {"notes": ["More than 3.5 Å below the face, neighbouring atoms move 0.7 Å against each other as the slab relaxes, so it may no longer be a piece of this crystal. So its figures are unreliable, and none is given as a value."], "on_the_method": {"known_error": "None applies, since it gives no value."}}, "run_times": {"this_property": ["The learned potential PET-OMat, first guess at the structure, which DFT may not use (52 atoms): 14 s on 4 vCPUs (AMD EPYC).", "The learned potential PET-OMat, screening and relaxations of candidate slabs, 4 runs: from 5.5 min (at most 128 atoms, 1 face) to 18 min (at most 200 atoms, 7 faces) on 16 vCPUs, summing to 43 min.", "r²SCAN relaxation in a fixed cell, 6 runs (cell with vacuum): from 54 s (156 atoms, 6 k-points, 2 steps) to 6.8 min (156 atoms, 4 k-points, 8 steps) on 16 vCPUs (Intel Xeon), summing to 17 min.", "r²SCAN single point, 8 runs: from 12 s (52 atoms, 3×3×3 k-mesh) to 2.0 min (156 atoms, 4 k-points, cell with vacuum) on 16 vCPUs, summing to 7.0 min.", "r²SCAN single point, 2 runs (52 atoms): 39 s (18 k-points) and 40 s (16 k-points) on 4 vCPUs (Intel Xeon).", "r²SCAN single point with band energies, 4 runs: from 10 s (52 atoms, 16 k-points, bands at 1 k-point) to 10 min (156 atoms, 4 k-points, bands at 14 k-points, cell with vacuum) on 16 vCPUs (Intel Xeon), summing to 18 min.", "r²SCAN single point with band energies (52 atoms, 12 k-points, bands at 1 k-point): 25 s on 4 vCPUs (Intel Xeon).", "HSE06 single point with band energies (52 atoms, 16 k-points, bands at 1 k-point): 50 s on 32 vCPUs (Intel Xeon).", "HSE06 single point (104 atoms, 2 k-points, cell with vacuum): 90 s on 16 vCPUs (Intel Xeon).", "Together these used 23 vCPU-hours.", "These runs were for 3 cuts of its faces together."]}}